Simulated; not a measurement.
{"formula": "K3PmAc2S6", "space_group": "C2/m", "property": "band gap", "method": {"name": "HSE06, without phonons or spin–orbit coupling, but for the values that name the coupling", "program": "our DFT code", "known_error": "In our tests on six semiconductors with 4f electrons in the core, HSE06's gap was narrower than the measured one, mostly an edge of absorption, by 0.35 eV on average and by up to 0.6."}, "notes": ["Real 4f levels can lie within the gap, and absorb light below it.", "Coordinates of k are in the reciprocal axes of the conventional cell.", "The remaining notes are on the crystal's structure and ground state.", "Pm is calculated as trivalent, with its 4f electrons held in the core, so their moment and levels are left out. Its PAW file is pslibrary's, regenerated with an added f projector that was set by agreement with VASP.", "The ground state's values with spin–orbit coupling are our DFT code's without it, plus the changes that VASP finds in r²SCAN, since our DFT code can't add it with our PAW files that hold 4f electrons in the core."], "values": {"band_gap_eV": 3.52, "gap_type": "indirect", "valence_top_at": "Γ", "conduction_bottom_at": "zone-boundary point k = (1, 0, 0)", "least_direct_gap_eV": 3.61, "least_direct_gap_at": "zone-boundary point k = (1, 0, 0)", "band_gap_with_spin_orbit_eV": 3.46, "least_direct_gap_with_spin_orbit_eV": 3.57}, "structure": {"cell": {"a": 19.186, "b": 4.317, "c": 8.844, "beta": 105.03}, "sites": [["K", "2a", 0, 0, 0], ["K", "4i", 0.3337, 0, 0.6667], ["Pm", "2c", 0, 0, 0.5], ["Ac", "4i", 0.3355, 0, 0.1714], ["S", "4i", 0.1539, 0, 0.5921], ["S", "4i", 0.1732, 0, 0.0668], ["S", "4i", 0.4955, 0, 0.2816]], "relaxed_in": "r²SCAN+rVV10", "starting_structure": "a calculated one from the Alexandria database"}, "ground_state": {"method": "r²SCAN+rVV10", "program": "our DFT code", "energy_above_hull_meV_per_atom": 10, "band_gap_eV": 2.93, "band_gap_with_spin_orbit_eV": 2.87, "magnetic_order_without_4f_moments": "none"}, "notes_on_the_results": {"notes": ["The gap with spin–orbit coupling is HSE06's, less the 0.06 eV that the coupling takes from the gap in VASP's r²SCAN on this structure. That is only an estimate. The least direct gap with it is estimated in the same way. The coupling can't be added in our DFT code, since our PAW files with 4f electrons in the core are only scalar-relativistic."]}, "run_times": {"this_property": ["Our DFT code, HSE06 single point with band energies (12 atoms, 36 k-points, bands at 5 k-points): 8.7 min on 32 vCPUs (Intel Xeon)."]}}